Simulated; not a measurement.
{"formula": "LiTlNiF6", "space_group": "P4_2nm", "property": "magnetic ground state among collinear orders", "method": {"name": "r²SCAN+U (U = 2.4 eV on Ni)", "program": "dft", "known_error": "On oxides and halides with a U in our tests, it told rightly whether a magnet has a net moment or is an antiferromagnet in 158 of 184, missed measured ordered moments by 0.3 μB on average, and gave an order to 10 of 11 that really have none. Its competing phases and elements may have used any of our builds. Put on one zero, their energies agreed within 0.13 meV per atom in nine of ten, but about one magnetic run in fifty ended in another state."}, "notes": ["The moments are spins alone, and a site's is that within a sphere whose radius is about 0.4 of its atom's shortest bond.", "A label such as F2 counts that element's sites, in the structure's order.", "The values with spin–orbit coupling rest on a further run, with no atom moved and the spins started along c. All the others leave it out.", "In our tests on five chlorides and bromides, the gap in r²SCAN with a U was up to 1.5 eV too narrow. We have tested no fluoride, whose gap may be several eV too narrow."], "caution": "Some of these results are doubtful; see the notes after them.", "structure": {"cell": {"a": 4.814, "c": 9.574}, "sites": [["Li", "2a", 0, 0, 0], ["Tl", "2a", 0, 0, 0.3331], ["Ni", "2a", 0, 0, 0.6673], ["F", "4c", 0.1826, 0.1826, 0.8319], ["F", "4c", 0.1991, 0.1991, 0.5119], ["F", "4c", 0.2053, 0.2053, 0.1594]], "relaxed_in": "r²SCAN+U (U = 2.4 eV on Ni)", "starting_structure": "a calculated one from the Alexandria database"}, "values": {"magnetic_order": "antiferromagnetic", "kind_of_order_is_decided_in_this_method": true, "net_moment_μB_per_formula_unit": 0.0, "site_moments_μB": {"Ni": [1.75, -1.75], "F2": [0.03, -0.03]}, "with_spin_orbit": {"sizes_of_spin_moments_μB": {"Ni": 1.75}}, "without_it_on_the_same_k_points": {"sizes_of_spin_moments_μB": {"Ni": 1.75}}, "list_of_orders": [{"order": "the ground state's order (spins opposed in half of the Ni–Ni pairs at 4.81 Å and half at 5.87 Å)", "energy_meV_per_magnetic_atom": -0.7}, {"order": "spins opposed in all of the Ni–Ni pairs at 4.81 Å and half at 5.87 Å", "energy_meV_per_magnetic_atom": -0.1}, {"order": "parallel spins", "energy_meV_per_magnetic_atom": 0}, {"order": "spins opposed in none of the Ni–Ni pairs at 4.81 Å and half at 5.87 Å", "energy_meV_per_magnetic_atom": 0.1}]}, "ground_state": {"method": "r²SCAN+U", "program": "dft", "energy_above_hull_meV_per_atom": 27}, "notes_on_the_results": {"notes": ["By their coarse meshes of k-points, the list's energies can be several meV off.", "Spins are opposed in half of the Ni–Ni pairs at 4.81 Å and in half at 5.87 Å. The spins form (100) layers 2.4 Å apart, two up and two down.", "This is the lowest state found from eight collinear starts. The list's distances and energies, per Ni, are from rougher runs with fewer k-points, on the structure relaxed from parallel spins. With the full k-points, and relaxed only where that promised a gain, this state lies 0.7 meV per Ni below parallel spins. Relaxing this order promised next to no gain, so its structure is the one to which the parallel start relaxed. The list leaves out further states, from +0.3 up."]}}